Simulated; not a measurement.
{"formula": "Fr2MnF5", "space_group": "P4/mmm", "property": "refractive index and optical absorption", "method": {"name": "r²SCAN+U by independent particles, moved to HSE06's gap, without excitons, local fields, phonons or spin–orbit coupling", "program": "dft", "known_error": "We have no test on magnets, and in our tests on 54 other crystals with direct gaps over 1.2 eV, it missed the refractive index measured below the gap by 3% on average."}, "notes": ["In a magnet one shift for all transitions is crude, and those within an ion's own shell, which colour many such crystals, are missing.", "The onsets share the error of HSE06's gap. In our tests on 44 magnetic insulators of 3d metals, HSE06 missed the measured gap, mostly an edge of absorption, by 0.7 eV on average, and was usually too wide.", "The remaining notes are on the crystal's structure and ground state.", "Nearly all the compounds of Fr from which the hull is built are copies of like elements' compounds, so a missing competing phase is likelier than usual.", "In our tests on five chlorides and bromides, the gap in r²SCAN with a U was up to 1.5 eV too narrow. We have tested no fluoride, whose gap may be several eV too narrow.", "r²SCAN+U can choose the wrong magnetic order, or give one to a crystal that really has none."], "structure": {"cell": {"a": 6.544, "c": 4.307}, "sites": [["Fr", "2e", 0, 0.5, 0.5], ["Mn", "1a", 0, 0, 0], ["F", "1b", 0, 0, 0.5], ["F", "4j", 0.2017, 0.2017, 0]], "relaxed_in": "r²SCAN+U (U = 1.7 eV on Mn)", "starting_structure": "a guess, made by putting other elements into another crystal's structure, with its cell estimated from like compounds, by learned potentials and a fit to DFT's volumes"}, "values": {"refractive_index_at_long_wavelengths": 1.51, "electronic_permittivity": 2.27, "refractive_index_at_589_nm": 1.52, "refractive_index_at_589_nm_by_polarisation": {"across c": 1.53, "along c": 1.49}, "birefringence_at_long_wavelengths": 0.033, "birefringence_at_589_nm": 0.035, "abbe_number": 66, "onset_of_direct_absorption_at_1_per_μm_eV": 6.23, "onset_above_band_gap_eV": 2.12, "onset_of_direct_absorption_at_10_per_μm_eV": 6.95, "direct_absorption_at_589_nm_per_μm": 0, "efficiency_of_an_ideal_solar_cell_0.5_μm_thick_by_direct_absorption_percent": 0.0}, "ground_state": {"method": "r²SCAN+U", "program": "dft", "energy_above_hull_meV_per_atom": 0, "magnetic_order": "antiferromagnetic"}, "notes_on_the_results": {"notes": ["Every transition is moved up by 1.78 eV, which makes the least direct gap 4.11 eV, as in HSE06. That is also its band gap.", "The transition across r²SCAN+U's least direct gap is forbidden or nearly so: its Kane energy 2|p|²/m is under 0.01 eV. The first transition at that point whose mean Kane energy is 1 eV or more lies 3.01 eV higher.", "Direct absorption that is under 1 per μm, but can still matter in a thick piece, begins at the least direct gap of 4.11 eV.", "Some polarisation reaches 1 per μm at 6.22 eV, and at 6.83 eV all of them do, a spread of 0.61 eV. By axis, it is first reached at 6.22 eV across c and 6.83 eV along c.", "Up to 11 eV, the mean ε₂, smoothed by 0.1 eV, has 5 peaks, of which the lowest in energy and the most prominent are 0.99 at 7.1 eV, 2.3 at 8.0 eV, 1.1 at 8.9 eV and 1.9 at 10.6 eV."]}, "run_times": {"this_property": ["HSE06 single point with band energies (16 atoms, 18 k-points, bands at 4 k-points, spin-polarised): 17 s on 32 vCPUs (Intel Xeon).", "r²SCAN+U single point with independent-particle optics, 2 runs (16 atoms, 96 k-points, spin-polarised): 31 s (1 k-point for the optics, 38 empty bands) and 12 min (79 empty bands, k·p interpolation between the k-points) on 4 vCPUs (AMD EPYC).", "Together these used 60 vCPU-minutes."]}}